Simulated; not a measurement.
{"formula": "HfZrGa6", "space_group": "P4/mmm", "property": "Bader charges", "method": {"name": "r²SCAN, with Bader's analysis of the density", "program": "our DFT code", "known_error": "In our tests on over 100 crystals, our DFT code's and VASP's mean charges of an element differed by 0.01 e in the median, and by about 0.3 e at most, in perchlorates, where our DFT code's match a calculation with all the electrons."}, "notes": ["A Bader charge is not an oxidation state: in a salt it's usually smaller, and in an alloy it also counts how the atoms share the space.", "Our own script averages the atoms' charges, and gives any maximum of the density on a bond between two like atoms of a non-metal or metalloid to those atoms.", "Electrons between the atoms, as in an electride, count as an atom's unless the density has a maximum there.", "The values leave out spin–orbit coupling."], "values": {"mean_charges_e": {"Hf": 1.32, "Zr": 1.31, "Ga": -0.44}, "mean_basin_volumes_Å3": {"Hf": 14.9, "Zr": 14.9, "Ga": 17.7}}, "structure": {"cell": {"a": 4.067, "c": 8.217}, "sites": [["Hf", "1a", 0, 0, 0], ["Zr", "1b", 0, 0, 0.5], ["Ga", "1c", 0.5, 0.5, 0], ["Ga", "1d", 0.5, 0.5, 0.5], ["Ga", "4i", 0, 0.5, 0.2478]], "relaxed_in": "r²SCAN", "starting_structure": "a calculated one from the Alexandria database"}, "ground_state": {"method": "r²SCAN", "program": "our DFT code", "energy_above_hull_meV_per_atom": 47, "magnetic_order": "none"}, "run_times": {"this_property": ["Our DFT code, r²SCAN single point with Bader charges (8 atoms, 648 k-points): 22 s on 4 vCPUs (AMD EPYC)."]}}